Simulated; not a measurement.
{"formula": "CsCu2I3", "space_group": "Cmcm", "property": "relaxed structure and ground state", "method": {"name": "SCAN", "program": "VASP 6.6.1", "in_general": "The crystal is relaxed with density functional theory in VASP, a plane-wave PAW code, using SCAN, a meta-GGA functional, with spin. DFT starts from a learned potential's guess (PET-MAD or PET-OMat) where that lies near the starting structure, and from the starting structure too where the guess goes far. A few collinear magnetic orders are tried wherever a moment survives, and the relaxation keeps the starting symmetry unless such an order lowers it. All this is at 0 K, for perfectly ordered crystals, without zero-point energy, spin–orbit coupling, a Hubbard U or long-range dispersion forces. VASP gives the energies, forces and stresses, and our own optimiser moves the atoms and the cell, with the stress corrected for the finite cutoff.", "caveats": ["Spin–orbit coupling, which is left out, may narrow this gap. In our tests on 207 iodides, pooled over methods from PBE and r²SCAN to hybrids and G₀W₀, it took 0.2 eV off the gap in the median, and up to 0.5."]}, "structure": {"cell": {"a": 10.097, "b": 13.329, "c": 6.251}, "sites": [["Cs", "4c", 0, 0.1636, 0.25], ["Cu", "8e", 0.3731, 0, 0], ["I", "4c", 0, 0.6264, 0.25], ["I", "8g", 0.2243, 0.8878, 0.25]], "relaxed_in": "SCAN", "starting_structure": "a measured one from the Crystallography Open Database", "before_relaxation": {"space_group": "Cmcm", "cell": {"a": 10.548, "b": 13.172, "c": 6.097}, "sites": [["Cs", "4c", 0, 0.1722, 0.25], ["Cu", "8e", 0.351, 0, 0], ["I", "4c", 0, 0.6204, 0.25], ["I", "8g", 0.217, 0.881, 0.25]]}}, "values": {"volume_Å3_per_atom": 35.06, "density_g_per_cm3": 5.06, "formation_energy_eV_per_atom": -0.696, "band_gap_eV": 2.3, "least_direct_gap_eV": 2.3, "magnetic_order": "none"}, "measured": ["Measured at an unlisted temperature: a = 10.548 Å, b = 13.172 Å and c = 6.097 Å (Jiang et al., RSC Advances, 2023; COD 7246302). The relaxed volume is 0.7% smaller. In the measured cell, the relaxed fractional coordinates put every atom within 0.24 Å of its measured place. One Cu atom's 3 nearest Cu in the measured crystal lie at a mean of 3.08 Å, and in the relaxed one the same atoms lie at a mean of 2.94 Å. Either the calculation or the measurement may be at fault, since published coordinates are often much less sure than the cell."], "notes_on_the_results": {"notes": ["Relaxed CsCu₂I₃: space group Cmcm, 12 atoms in the primitive cell, 35.06 Å³ per atom, 5.06 g/cm³", "Neighbours: Cs has 10 I at 3.92 to 4.32 Å [2 more I at 5.07 Å]. Cu has 3 Cu (1 at 2.56 and 2 at 3.13 Å) and 4 I at 2.63 Å [CuI₄ tetrahedron, angles 105 to 122°]. I1 has 4 Cu at 2.63 Å and 2 Cs at 4.20 Å. I2 has 2 Cu at 2.63 Å (73° apart) and 4 Cs (2 at 3.92, 1 at 4.08 and 1 at 4.32 Å).", "DFT ends in this structure both from the starting structure and from a learned potential's guess.", "Formation energy: −0.696 eV per atom, from bcc Cs (space group Im-3m), fcc Cu (space group Fm-3m) and solid I₂ (space group Cmce).", "Magnetism: no moments survive from a start with parallel spins.", "Band gap (SCAN): 2.30 eV, direct, at Γ. Spin–orbit coupling, which is left out, may narrow this gap. In our tests on 207 iodides, pooled over methods from PBE and r²SCAN to hybrids and G₀W₀, it took 0.2 eV off the gap in the median, and up to 0.5."]}, "run_times": {"this_calculation": ["VASP, SCAN single point, 2 runs (12 atoms, 16 k-points, spin-polarised, light settings): 5.1 to 5.7 min each on 4 vCPUs (AMD EPYC).", "The learned potential PET-OMat, finite-difference Hessian to precondition DFT's relaxation, 3 runs (12 atoms): 8 to 15 s each on 4 vCPUs, summing to 32 s.", "VASP, SCAN relaxation, 3 runs (12 atoms): from 8.0 min (54 k-points, 3 steps) to 20 min (8 k-points, 9 steps) on 16 vCPUs, summing to 44 min.", "VASP, SCAN single point with band energies (12 atoms, 24 k-points, bands at 52 k-points): 5.3 min on 16 vCPUs (Intel Xeon).", "Together these used 14 vCPU-hours."]}}